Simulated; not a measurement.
{"formula": "Ca2MgZn", "space_group": "P4/mmm", "property": "electric field gradients and quadrupole couplings", "method": {"name": "r²SCAN", "program": "dft", "known_error": "In our tests on 74 crystals, 83 quadrupole couplings of various elements lay typically 10% from the measured ones, and within 25% four times in five, though small ones can be far off."}, "notes": ["The gradients are for atoms at rest. Vzz is the tensor's principal value of largest size. A coupling is the size of eQVzz/h, for the isotope's tabulated quadrupole moment Q (Stone, IAEA, INDC(NDS)-0833, 2021)."], "caution": "Some of these results are doubtful; see the notes after them.", "values": {"sites": {"Ca": {"Vzz_1e21_V_per_m2": 0.08, "asymmetry": 0.35, "isotope": "43Ca", "quadrupole_coupling_size_MHz": 0.083, "highest_NQR_line_MHz": 0.018}, "Mg": {"Vzz_1e21_V_per_m2": -0.46, "asymmetry": 0.0, "isotope": "25Mg", "quadrupole_coupling_size_MHz": 2.21, "highest_NQR_line_MHz": 0.664}, "Zn": {"Vzz_1e21_V_per_m2": 1.27, "asymmetry": 0.0, "Vzz_axis": "along c", "isotope": "67Zn", "quadrupole_coupling_size_MHz": 3.76, "highest_NQR_line_MHz": 1.13}}}, "structure": {"cell": {"a": 5.365, "c": 3.851}, "sites": [["Ca", "2e", 0, 0.5, 0.5], ["Mg", "1a", 0, 0, 0], ["Zn", "1c", 0.5, 0.5, 0]], "relaxed_in": "r²SCAN", "starting_structure": "a calculated one from the Alexandria database"}, "ground_state": {"method": "r²SCAN", "program": "dft", "energy_above_hull_meV_per_atom": 62, "magnetic_order": "none"}, "notes_on_the_results": {"notes": ["At Ca and Mg, a coarser mesh of k-points may change the gradient by up to a quarter, or by 0.04 × 10²¹ V/m² where it is small.", "The remaining notes are on the crystal's structure and ground state.", "Another structure of this formula, one from Alexandria in space group Cmcm, lies 50 meV per atom below the crystal."]}, "run_times": {"this_property": ["r²SCAN single point with electric field gradients (4 atoms, 9,000 k-points): 14 s on 16 vCPUs (Intel Xeon).", "r²SCAN single point with electric field gradients (4 atoms, 3,564 k-points): 26 s on 4 vCPUs (Intel Xeon).", "Together these used 5.5 vCPU-minutes."]}}